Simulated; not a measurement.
{"formula": "IrAu2Zn3", "space_group": "Cmmm", "property": "plasma frequency and Fermi velocity", "method": {"name": "r²SCAN", "program": "The DFT code and BoltzTraP2 26.3.1", "known_error": "In our tests on 28 metals, its plasma frequencies missed the measured ones by 13% in the median and were mostly too high, most of all in the magnets Fe and FeSn, at 1.7 and 2.6 times the measured."}, "notes": ["BoltzTraP2 interpolated the bands from 551 irreducible k-points. The sums over the Fermi surface are at 300 K, without spin–orbit coupling. The plasma frequency is Drude's, unscreened. All electrons are taken to have one mean free path λ, which isn't calculated. Correlations that make electrons heavier are left out."], "values": {"plasma_frequency_eV": 5.87, "rms_fermi_velocity_1e5_m_per_s": 9.19, "resistivity_times_mean_free_path_1e-16_ohm_m2": 13.9, "lowest_plasma_frequency_eV": 5.33, "highest_plasma_frequency_eV": 6.73, "resistivity_times_mean_free_path_along_best_axis_1e-16_ohm_m2": 11.0, "resistivity_times_mean_free_path_along_worst_axis_1e-16_ohm_m2": 16.1}, "structure": {"cell": {"a": 4.088, "b": 12.294, "c": 7.124}, "sites": [["Ir", "4i", 0, 0.3357, 0], ["Au", "2a", 0, 0, 0], ["Au", "2d", 0, 0, 0.5], ["Au", "4j", 0, 0.3353, 0.5], ["Zn", "4l", 0, 0.5, 0.2382], ["Zn", "8n", 0, 0.1726, 0.2331]], "relaxed_in": "r²SCAN", "starting_structure": "a calculated one from the Alexandria database"}, "ground_state": {"method": "r²SCAN", "program": "dft", "energy_above_hull_meV_per_atom": 12, "magnetic_order": "none"}, "notes_on_the_results": {"notes": ["The plasma frequency is 6.73 eV along c, 5.44 along b and 5.33 along a, with a root mean square of 5.87. On their own k-mesh, these sums have 0.23 states per eV and atom at the Fermi level.", "The resistivity times λ is 11.0 × 10⁻¹⁶ Ω m² along c, 15.9 along b and 16.1 along a, with a harmonic mean of 13.9."]}, "run_times": {"this_property": ["r²SCAN single point with band energies, 5 runs (12 atoms, 240 k-points): from 12 s (bands at 88 k-points) to 25 s (bands at 551 k-points) on 16 vCPUs (AMD EPYC), summing to 1.7 min.", "BoltzTraP2, band interpolation and Boltzmann transport, 3 runs (12 atoms, 8 bands): from 13 s (88 irreducible k-points) to 17 s (204 irreducible k-points) on 4 vCPUs (AMD EPYC), summing to 46 s.", "Together these used 30 vCPU-minutes."]}}